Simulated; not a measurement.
{"formula": "Ag2SnSe2S", "space_group": "Cmc2_1", "property": "vacancy", "of": {"defect": "Se vacancy", "charge": 0}, "method": {"name": "r²SCAN+rVV10 supercell, relaxed in a fixed cell", "program": "dft", "known_error": "In 25 pure metals the vacancy's energy was 0.3 eV from the measured one on average and up to 1.1 eV off, and five vacancies other than O's in compounds with a gap were 0.2 to 1.1 eV too low; no alloy or metallic compound was checked, and of magnetic compounds only two oxides, whose O vacancies were 0.3 and 0.9 eV too high."}, "notes": ["It is in a supercell of 72 atoms that repeats every 12.5 Å.", "In the compound the chemical potential of Se is at most its element's, and wherever it is lower, the vacancy costs less by as much.", "Only the neutral defect was calculated, though in a crystal with a gap a charged one may cost less.", "The values leave out spin–orbit coupling.", "The remaining notes are on the crystal's structure and ground state.", "r²SCAN+rVV10 puts Cu's and Ag's filled d levels too high, so such a compound's gap is typically 0.6 to 1.1 eV too narrow, and can close."], "structure": {"cell": {"a": 12.493, "b": 7.324, "c": 6.826}, "sites": [["Ag", "8b", 0.1465, 0.1598, 0], ["Sn", "4a", 0, 0.3315, 0.4779], ["Se", "8b", 0.1699, 0.178, 0.3801], ["S", "4a", 0, 0.3517, 0.8466]], "relaxed_in": "r²SCAN+rVV10", "starting_structure": "a calculated one from the Alexandria database"}, "values": {"formation_energy_with_its_atom_put_in_its_element_eV": 1.04, "the_same_with_no_atom_moved_eV": 2.01, "element_as": "trigonal Se (space group P3_121)", "change_of_net_moment_muB": 0.0}, "ground_state": {"method": "r²SCAN+rVV10", "program": "dft", "energy_above_hull_meV_per_atom": 39, "magnetic_order": "none"}, "notes_on_the_results": {"notes": ["Relaxing moves the nearest atoms: 1 Sn by 0.48 Å inwards; 3 Ag by between 0.75 Å inwards and 0.60 Å outwards. The distances that shorten by 0.4 Å or more, to under 3.6 Å, are 1 Ag–Ag from 4.14 to 2.84 Å and 2 Ag–Sn from 3.99 to 2.89 Å.", "The crystal's gap in r²SCAN+rVV10 is 0.23 eV, and the vacancy leaves no level deep in it, and no free electrons or holes. Its filled levels lie in the valence band or near it, so any electrons that it frees lie that low, which doesn't rule out a deep donor.", "A learned potential (PET-OMat) gave DFT its first guess. It also pushed the atoms around this vacancy to look for other minima, and the lowest that it reached in that way led DFT to the form that counts. Such a search can miss a still lower one. Also relaxed: the same site from its first guess, 0.10 eV higher (its largest move is Ag's 0.68 Å and its shortest new contact is Ag–Ag at 3.21 Å)."]}, "run_times": {"this_property": ["The learned potential PET-OMat, relaxations of a supercell with a vacancy (71 atoms, 1 defect position): 70 s on 16 vCPUs (AMD EPYC).", "r²SCAN+rVV10 relaxation in a fixed cell, 4 runs (8 k-points): from 1.8 min (71 atoms, 5 steps) to 2.3 min (71 atoms, 9 steps) on 16 vCPUs (AMD EPYC), summing to 8.3 min.", "r²SCAN+rVV10 single point, 9 runs (71 atoms): from 45 s (8 k-points) to 2.2 min (3×3×3 k-mesh) on 16 vCPUs (AMD EPYC), summing to 14 min.", "r²SCAN+rVV10 single point, 2 runs (12 atoms): 16 s (48 k-points) and 32 s (162 k-points) on 4 vCPUs (AMD EPYC).", "Together these used 6.3 vCPU-hours.", "Its runs, timed or not, include those on the perfect crystal, but not any shared ones behind its element's energy."]}}